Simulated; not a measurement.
{"formula": "YMgRh2", "space_group": "P4/mmm", "property": "optical response and colour of a metal", "method": {"name": "r²SCAN", "program": "dft", "known_error": "In our tests on 21 metals, its reflectance near 633 nm missed the measured one by 4 percentage points in the median, but by 19 to 28 in copper, TiN and AuAl₂, and in an earlier test by 38 in VN."}, "notes": ["The spectrum is that of independent particles, without local fields or spin–orbit coupling. The free electrons' damping isn't calculated, but taken as 0.1 eV. The transitions between bands are smeared by 0.1 eV, and their lifetimes, which would smooth peaks and dips, are left out.", "A reflectance is a flat surface's at normal incidence, and the colour is that of its mirror reflection in daylight. They and ε are means over polarisations. The film is free-standing and has that mean ε, and the sunlight is AM1.5G. The sphere is far smaller than the wavelength, and a value for a range is a mean over photon energy.", "The lowest plasmon is taken as the first energy at which ε₁ rises through zero with an ε₂ under 2, or under 5 if that zero is sharp. The strongest peak of energy loss can lie far higher. Over 8 eV ε₁ often grazes zero, so the plasmon can be many eV wide, and another zero could have counted. Its energy hasn't been tested against measurement."], "values": {"unscreened_plasma_energy_of_free_electrons_eV": 5.14, "least_unscreened_plasma_energy_over_polarisations_eV": 4.59, "polarisation_of_plasmon_and_onset": "across c", "lowest_plasmon_eV": 12.56, "interband_onset_eV": null, "reflectance_percent": {"450 nm": 47, "550 nm": 55, "633 nm": 57, "650 nm": 57}, "permittivity_at_633_nm": {"ε1": -3.9, "ε2": 18}, "interband_ε2": {"0.5 eV": 32, "0.75 eV": 26, "1 eV": 21, "1.25 eV": 24, "1.5 eV": 27, "2 eV": 18, "3 eV": 9.8, "5 eV": 11}, "plasmonic_quality_−ε1/ε2_at_633_nm": 0.21, "colour_CIELAB": {"L*": 79, "a*": -1, "b*": 7, "C*": 7}, "sunlight_absorbed_by_an_opaque_piece_percent": 42, "daylight_through_a_10_nm_film_percent": 28, "width_of_hyperbolic_range_eV": 0.0, "absorption_of_a_small_sphere_in_water_um2_per_um3": {"400 to 700 nm": 20, "700 to 1350 nm": 5.7}, "mean_interband_ε2_from_800_to_2500_nm": 25}, "structure": {"cell": {"a": 4.543, "c": 3.36}, "sites": [["Y", "1a", 0, 0, 0], ["Mg", "1c", 0.5, 0.5, 0], ["Rh", "2e", 0, 0.5, 0.5]], "relaxed_in": "r²SCAN", "starting_structure": "a calculated one from the Alexandria database"}, "ground_state": {"method": "r²SCAN", "program": "dft", "energy_above_hull_meV_per_atom": 0, "magnetic_order": "none"}, "notes_on_the_results": {"notes": ["The free electrons' plasma energy is 5.14 eV (5.4 across c and 4.6 along c). The plasmon is given for light polarised across c, where the crystal conducts best. That polarisation's ε₁ first rises through zero at 1.17 eV, but with an ε₂ of 24 that is too damped to count as a plasmon. The lowest zero that is sharp, or has little loss, is the plasmon at 12.56 eV.", "Up to 8 eV, the mean ε₂ of the transitions between bands has local peaks of 29 at 1.4 eV and 11 at 4.9 eV. For light polarised across c, the ε₂ of the transitions between bands is already over 1 at 0.3 eV, the lowest energy that is looked at, so no onset is given. A clear window, in which it stays under 1 just above the plasmon, is looked for only where the plasmon lies under 5 eV.", "At 633 nm, by axis, ε is −6.1 + 18i across c and 0.51 + 19i along c. Depending on the polarisation, it reflects 60% across c and 52% along c, a contrast of 7 points by the unrounded values.", "The absorption of a small sphere of it in water has no strong, clear peak between 0.5 and 5 eV, but rises to 49 μm² per μm³ by 5 eV. The sphere's plasmon needs ε₁ near −3.5 and a small ε₂.", "From 2.79 eV to 3.11 eV, ε₁ is negative for one polarisation and positive for another, and that is the widest of several such stretches. But to count as hyperbolic it has to be larger in size than ε₂ in both, and no such range is 0.05 eV wide. Within that stretch it comes nearest at 2.96 eV, where ε is −1.2 + 8.7i across c and 1.6 + 12i along c."]}, "run_times": {"this_property": ["r²SCAN single point with independent-particle optics (4 atoms, 882 k-points, 441-point k-mesh for the optics, 65 bands, k·p interpolation between the k-points): 34 s on 4 vCPUs (AMD EPYC)."]}}